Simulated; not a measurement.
{"formula": "Sc4PdPt2Ag", "space_group": "R-3m", "property": "orbital make-up of the electronic states", "method": {"name": "r²SCAN, with Löwdin's projections of the states", "program": "our DFT code", "known_error": "In our tests on 61 crystals, our DFT code and VASP agreed within 0.05 eV on a centre and 1 point on a share nine times in ten, but another choice of orbitals often changes a share by 10 to 60% of itself, and typically moves a centre by 0.1 eV, or by 0.3 for an early metal's d and 0.7 for a metal's p."}, "notes": ["Our DFT code projects the states on free atoms' orbitals, made orthogonal by Löwdin's method, and our own script averages over energy, so counts and shares are approximate.", "A shell's centre is the mean energy of the middle 80% of its filled states, over all its element's atoms, and its marks are the means around their 10% and 90% points. Its count includes its share of the bonds, so a formally empty shell has one too.", "Energies are from the Fermi level, and states are counted down to −12 eV, or −17 for Sc 3d. A shell may have gaps between its marks, so its centre is a mean and needn't be a level. Weight in a distant band can pull a mark far out, and the centre too.", "Densities of states are of both spins, and are converged to about 5%, except beside narrow peaks and in dips. Those at the Fermi level are averaged over about 0.1 eV, so beside a steep edge they take in its tail.", "The rest of the states lies in shells that aren't named, such as most elements' outer s, or in no orbital, as between the atoms. Most metals' empty p shells aren't projected on, so their neighbours' counts and shares take in part of that weight.", "The d shell of Sc is wide enough to take in part of the neighbours' states, so its weight in the filled states and at the Fermi level can be too high.", "These states are calculated without spin–orbit coupling, which would split Pt 5d."], "structure": {"cell": {"a": 4.683, "c": 22.958}, "sites": [["Sc", "6c", 0, 0, 0.1227], ["Sc", "6c", 0, 0, 0.373], ["Pd", "3a", 0, 0, 0], ["Pt", "6c", 0, 0, 0.2498], ["Ag", "3b", 0, 0, 0.5]], "relaxed_in": "r²SCAN", "starting_structure": "a calculated one from the Alexandria database"}, "values": {"filled_shells": {"Sc 3d": {"electrons_per_atom": 1.8, "centre_eV": -2.59, "lower_mark_eV": -5.1, "upper_mark_eV": -0.3}, "Pd 4d": {"electrons_per_atom": 9.3, "centre_eV": -3.67, "lower_mark_eV": -4.6, "upper_mark_eV": -2.5}, "Pt 5d": {"electrons_per_atom": 9.0, "centre_eV": -3.81, "lower_mark_eV": -4.8, "upper_mark_eV": -2.7}, "Ag 4d": {"electrons_per_atom": 9.7, "centre_eV": -5.67, "lower_mark_eV": -6.0, "upper_mark_eV": -4.4}}, "states_at_the_fermi_level_per_eV_per_atom": 0.56, "mean_states_per_eV_per_atom_in_ranges_from_the_fermi_level": {"−1.5 to 0 eV": 0.44, "−0.3 to 0 eV": 0.57, "0 to 0.3 eV": 0.67, "0 to 1.5 eV": 1.11}, "shares_at_the_fermi_level_percent": {"Sc 3d": 53, "Pt 5d": 8, "Pd 4d": 6, "Ag 4d": 1, "the rest": 32}, "states_at_the_fermi_level_per_eV_per_atom_of_its_element": {"Sc 3d": 0.59, "Pd 4d": 0.25, "Pt 5d": 0.19, "Ag 4d": 0.056}}, "ground_state": {"method": "r²SCAN", "program": "our DFT code", "energy_above_hull_meV_per_atom": 7, "magnetic_order": "none"}, "notes_on_the_results": {"notes": ["Within 1.5 eV of the Fermi level the density of states, per eV and atom and averaged over about 0.1 eV, is highest (1.64) at +1.45 eV. Within 1.5 eV of the Fermi level it is lowest (0.21) at −1.40 eV."]}, "run_times": {"this_property": ["Our DFT code, r²SCAN single point with density of states (8 atoms, 9×9×9 k-mesh, 17×17×17 k-mesh for the density of states): 26 s on 16 vCPUs (AMD EPYC)."]}}